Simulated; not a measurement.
{"formula": "La2ScNi2", "space_group": "P4/mbm", "property": "Bader charges", "method": {"name": "r²SCAN, with Bader's analysis of the density", "program": "our DFT code", "known_error": "In our tests on over 100 crystals, our DFT code's and VASP's mean charges of an element differed by 0.01 e in the median, and by about 0.3 e at most, in perchlorates, where our DFT code's match a calculation with all the electrons."}, "notes": ["A Bader charge is not an oxidation state: in a salt it's usually smaller, and in an alloy it also counts how the atoms share the space.", "Our own script averages the atoms' charges, and gives any maximum of the density on a bond between two like atoms of a non-metal or metalloid to those atoms.", "Electrons between the atoms, as in an electride, count as an atom's unless the density has a maximum there."], "structure": {"cell": {"a": 7.54, "c": 3.974}, "sites": [["La", "4g", 0.1743, 0.6743, 0], ["Sc", "2b", 0, 0, 0.5], ["Ni", "4h", 0.377, 0.877, 0.5]], "relaxed_in": "r²SCAN", "starting_structure": "a calculated one from the Alexandria database"}, "values": {"mean_charges_e": {"La": 0.99, "Sc": 0.77, "Ni": -1.38}, "mean_basin_volumes_Å3": {"La": 24.2, "Sc": 18.9, "Ni": 22.9}}, "ground_state": {"method": "r²SCAN", "program": "our DFT code", "energy_above_hull_meV_per_atom": 128, "magnetic_order": "none"}, "run_times": {"this_property": ["Our DFT code, r²SCAN single point with Bader charges (10 atoms, 400 k-points): 54 s on 4 vCPUs (Intel Xeon)."]}}